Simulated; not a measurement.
{"formula": "Na2GeO3", "space_group": "Cmc2_1", "property": "electric field gradients and quadrupole couplings", "method": {"name": "r²SCAN", "program": "dft", "known_error": "In our tests on 74 crystals, 83 quadrupole couplings of various elements lay typically 10% from the measured ones, and within 25% four times in five, though small ones can be far off."}, "notes": ["The gradients are for atoms at rest. Vzz is the tensor's principal value of largest size. A coupling is the size of eQVzz/h, for the isotope's tabulated quadrupole moment Q (Stone, IAEA, INDC(NDS)-0833, 2021). A site's number counts its element's sites in the structure's order.", "The remaining notes are on the crystal's structure and ground state.", "The gap in r²SCAN is typically 20 to 30% too narrow, by our tests."], "values": {"sites": {"Na": {"Vzz_1e21_V_per_m2": -0.5, "asymmetry": 0.77, "Vzz_axis": "at 23° to its shortest bond (to O)", "isotope": "23Na", "quadrupole_coupling_size_MHz": 1.25, "highest_NQR_line_MHz": 0.684}, "Ge": {"Vzz_1e21_V_per_m2": -12.0, "asymmetry": 0.79, "isotope": "73Ge", "quadrupole_coupling_size_MHz": 56.7, "highest_NQR_line_MHz": 8.95}, "O1": {"Vzz_1e21_V_per_m2": 9.51, "asymmetry": 0.77, "isotope": "17O", "quadrupole_coupling_size_MHz": 5.88, "highest_NQR_line_MHz": 1.62}, "O2": {"Vzz_1e21_V_per_m2": 9.78, "asymmetry": 0.09, "isotope": "17O", "quadrupole_coupling_size_MHz": 6.05, "highest_NQR_line_MHz": 1.81}}}, "structure": {"cell": {"a": 10.85, "b": 6.219, "c": 4.888}, "sites": [["Na", "8b", 0.1676, 0.161, 0], ["Ge", "4a", 0, 0.3358, 0.4626], ["O", "4a", 0, 0.3946, 0.0975], ["O", "8b", 0.1367, 0.2039, 0.5235]], "relaxed_in": "r²SCAN", "starting_structure": "a measured one from the Crystallography Open Database"}, "ground_state": {"method": "r²SCAN", "program": "dft", "energy_above_hull_meV_per_atom": 0, "magnetic_order": "none"}, "run_times": {"this_property": ["r²SCAN single point with electric field gradients (12 atoms, 252 k-points): 10 s on 4 vCPUs (AMD EPYC)."]}}